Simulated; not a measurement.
{"formula": "MnGaAlSe4", "space_group": "I-4", "property": "quasiparticle band gap", "method": {"name": "G₀W₀ from r²SCAN, without phonons or spin–orbit coupling, but for the values that name the coupling", "program": "VASP 6.6.1", "known_error": "In our tests on 16 magnetic insulators of 3d metals, G₀W₀ from r²SCAN missed the measured gap, mostly an optical one, by 0.35 eV on average and by 1.1 at worst, and was usually too narrow."}, "notes": ["Whether the gap is direct is judged in the zone of the magnetic cell, which is twice as large as the crystal's primitive cell and folds its bands.", "Excitations within a partly filled d shell can absorb light far below this gap.", "VASP gives the quasiparticle levels, in the ground state's magnetic order, and our own scripts extrapolate them in k-points and basis and interpolate them between k-points.", "The remaining notes are on the crystal's structure and ground state.", "r²SCAN+rVV10 can choose the wrong magnetic order, or give one to a crystal that really has none."], "caution": "Some of these results are doubtful; see the notes after them.", "values": {"band_gap_eV": 3.47, "gap_type": "indirect, but nearly direct", "least_direct_gap_eV": 3.49, "numerical_error_eV": 0.16, "band_gap_with_spin_orbit_eV": 3.41, "band_gap_in_r²SCAN_eV": 2.21, "quasiparticle_weight_at_valence_top": 0.76, "quasiparticle_weight_at_conduction_bottom": 0.75}, "structure": {"cell": {"a": 5.668, "c": 10.735}, "sites": [["Mn", "2a", 0, 0, 0], ["Ga", "2b", 0, 0, 0.5], ["Al", "2c", 0, 0.5, 0.25], ["Se", "8g", 0.2343, 0.2471, 0.6352]], "relaxed_in": "r²SCAN+rVV10", "starting_structure": "a calculated one from the Open Quantum Materials Database"}, "ground_state": {"method": "r²SCAN+rVV10", "program": "our DFT code", "energy_above_hull_meV_per_atom": 0, "band_gap_eV": 2.2, "magnetic_order": "antiferromagnetic"}, "notes_on_the_results": {"notes": ["Other k-points, in another valley or along a flat band, lie so near an edge in energy that whether the gap is direct is too close to tell.", "In r²SCAN+rVV10 the conduction-band bottom lies elsewhere.", "By their charge within the atoms' spheres, the states at the top are 45% Se p and 14% Mn d, and those at the bottom 25% Mn d, 14% Se s and 11% Ga s. An empty d level lies within the error of the bottom, so which kind of state is lowest is too close to tell. In these runs r²SCAN's own gap is 2.21 eV, and these two states lie 2.28 eV apart in it. The electrons' permittivity ε∞, in the RPA on r²SCAN's orbitals, is 5.9 on the finest mesh. The quasiparticles' weights Z are 0.76 at the top and 0.75 at the bottom.", "Convergence: meshes of 4 and 8 k-points, with the screening and the empty bands cut off at 100 eV, put the two edge states 3.55 eV apart. Extrapolating the mesh changes that by +0.01 eV, and extrapolating the basis by −0.09 eV. These steps are numerical, and only their sum is G₀W₀'s gap. The basis's effect was found on a coarse mesh, in the chemical cell with parallel spins, with cutoffs of up to 330 eV, and carried to these states by a fit on their orbitals. The gap's numerical error is about ±0.16 eV, mostly from the basis.", "With spin–orbit coupling and the spins along c, the gap is 3.41 eV. The shifts are those of like states in self-consistent r²SCAN+U, at the edges' k-points and others near them in energy. That run has a U of 4 eV, starts from the collinear filling of the d orbitals, and tries no other."]}, "run_times": {"this_property": ["Our DFT code, r²SCAN+rVV10 single point with band energies (14 atoms, 128 k-points, bands at 1 k-point, spin-polarised): 27 s on 16 vCPUs (Intel Xeon)."]}}